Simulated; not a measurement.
{"title": "Electromigration barriers: the Hf vacancy on Hf2Si(101)", "crystal": {"formula": "Hf2Si", "structure": "CuAl2 type", "space group": "I4/mcm (140)", "r²SCAN conventional cell's edges in Å, and its angles": [6.557, 6.557, 5.171, 90.0, 90.0, 90.0]}, "face": "An ideal cut, bare and relaxed, with no search for a reconstruction or segregation. It has Hf and Si outermost. Of this plane's 3 ideal cuts it's the lowest in r²SCAN, at the exact composition. Those cuts are all between whole layers. A face with only part of its top layer wasn't among them, and can be lower.", "method": "Plane-wave PAW DFT, in a periodic slab of 90 atoms, 8.7 Å thick, with its lowest layers held, about 15 Å of vacuum and a dipole correction, at the perfect crystal's lattice at 0 K, with no spin–orbit coupling or zero-point energy. The learned potential PET-MAD proposed the starting structures, and gives none of the values. Structures and vibrations are r²SCAN's, without spin, with 0.25 eV of Gaussian smearing and k-points about 0.24 Å⁻¹ apart. Energies are single points on an interpolated mesh that is twice as fine, extrapolated from 0.15 eV of smearing to none, each with a search for lower electronic and magnetic states at 0.39 Å⁻¹. PBEsol and RPBE take those structures, scaled to their own volumes of the crystal. The smooth cutoff's middle is 360 eV in r²SCAN and 360 eV in the others. In our usual cell, of 60 sites, the defect came too near its own image, so the whole search was repeated in this wider one. The runs below include every cell's, and our tests of size began from the usual cells. The chemical potentials come from a bulk cell of 96 sites. The vibrations of form 2 were run separately, in 9 minutes on an H100, and aren't among its listed runs.", "lab_check": "This method missed its lab check. The main method differed from 11 measured barriers of a metal's own adatom, on faces of Al, Cu, Ir, Rh and W, by 22% on average (9 too high), and gave no value for 1 more. Our limit for passing is 20%. Vacancies, formation energies and compounds' faces are unchecked.", "our_tests": "In r²SCAN, on pure metals, larger slabs moved 47 defects' easiest barriers on average by 5% of their mean size (0.29 eV at most, and 8 by over 10%), their formation energies by 10% (0.22 eV, and 22), and 39 activation energies by 4% (0.28 eV, and 7). Denser k-points moved barriers and activation energies by under 1% on average, and δD's prefactor by up to twofold. Compounds' faces weren't tested so. A search can miss a lower form or route. ", "about": "As this defect travels it carries 1 Hf atom the other way. A migration barrier is the highest saddle of the lowest route found on which the defect advances without end, over the lowest form that has the same atoms, which needn't lie on that route. How much it carries depends on its number too, so the activation energy adds its formation energy, with atoms taken from or given to the bulk. That is an effective energy at 300 °C, with the chemical potentials that the bulk's single defects set at the exact composition. δD is its number per area in equilibrium, with its vibrations' entropy, times its diffusion coefficient and an atom's volume, on a terrace with no steps or thermal expansion. Neither δD nor the activation energy is given where it forms for under 0.15 eV in this slab, since a face with so cheap a defect wouldn't stay as it was cut. Rates are from classical harmonic transition-state theory, with the forms in equilibrium with each other, and are poor for barriers under about 0.15 eV. All methods use r²SCAN's vibrations of all the free atoms, in which any mode under 0.6 THz counts as that, but for a saddle's unstable one. Diffusion is that of a walk on the listed hops. A hop with no prefactor of its own takes that of r²SCAN's limiting one, and a form with no vibrations of its own takes the entropy of r²SCAN's lowest. The walk's count of parallel paths can be threefold off. The temperatures stand for a working chip, an accelerated test and the hottest step in making its wiring, at zero pressure. The current's force isn't calculated here. Lengths are in Å, volumes in Å³, charges in e and moments in μB. Bader charges are rough, and are left out where the program found their basins unstable.", "search": {"about": "The potential tried hops of near atoms of either element into an empty site, and of two in a chain where one alone fell back. The defect had to stay within about 5 Å across, with at most three further misplaced atoms or empty sites, and no deeper than 1.6 Å. That width left out its displaced neighbours. A second search, from another seed, went on from the first. It sought no saddle over 7 eV. r²SCAN screened the likely hops by single points, and refined the lowest routes by climbing-image elastic bands.", "on the potential": {"forms": 14, "elastic bands": 85}, "in r²SCAN": {"single points": 22, "relaxations": 9, "elastic bands": 14}}, "effective formation energy of its lowest form, eV": {"PBEsol": 0.7}, "supercell": [[8.099, -10.3146, 0.0], [7.8275, 10.3146, 0.0], [0.0, 0.0, 24.0]], "top layers of the clean face, in r²SCAN": {"Si": {}, "Hf": {}}, "forms, with energies over each method's lowest": [{"form": 1, "energy, eV": {"r²SCAN": 0.0, "PBEsol": 0.0, "RPBE": 0.0}, "in r²SCAN": {"parts": [{"part": "Hf vacancy", "site's depth under the top": 0.0, "neighbours": {"Si": "1 at 2.59, 1 at 2.84, 1 at 2.92", "Hf": "1 at 2.88, 1 at 3.25, 1 at 3.34, 1 at 3.44"}, "neighbours in the perfect cell": {"Si": "1 at 2.69, 1 at 2.77, 1 at 2.79", "Hf": "1 at 2.95, 1 at 3.14, 1 at 3.29, 1 at 3.43"}}], "structure": {"elements, in order": "Si12Hf24Si18Hf35", "positions": [[0.9011, 0.7075, 6.8789], [2.1605, 1.6964, 8.9091], [4.9506, -4.4498, 6.8789], [6.21, -3.4609, 8.9091], [6.2099, 0.7075, 6.8789], [7.4693, 1.6964, 8.9091], [7.4693, 5.8648, 6.8789], [8.7287, 6.8537, 8.9091], [10.2594, -4.4498, 6.8789], [11.5188, -3.4609, 8.9091], [11.5188, 0.7075, 6.8789], [12.7782, 1.6964, 8.9091], [3.5555, 1.4855, 6.5], [8.8741, -6.8439, 7.2578], [3.5458, 4.0905, 8.5303], [4.8149, 0.9185, 9.288], [7.605, -3.6718, 6.5], [4.8246, -1.6866, 7.2578], [7.5953, -1.0668, 8.5303], [8.8644, -4.2388, 9.288], [8.8643, 1.4855, 6.5], [6.0839, 3.4707, 7.2578], [8.8546, 4.0905, 8.5303], [10.1237, 0.9185, 9.288], [10.1237, 6.6428, 6.5], [7.3433, 8.628, 7.2578], [2.2864, -1.0668, 8.5303], [3.5555, -4.2388, 9.288], [12.9138, -3.6718, 6.5], [10.1334, -1.6866, 7.2578], [12.9041, -1.0668, 8.5303], [6.0743, 6.0758, 9.288], [14.1732, 1.4855, 6.5], [11.3928, 3.4707, 7.2578], [6.3359, -6.2241, 8.5303], [7.605, -9.3961, 9.288], [3.4391, 2.6968, 10.9378], [4.7412, 3.7092, 13.071], [6.0074, 4.8115, 15.0292], [7.4905, -2.4451, 10.9446], [8.7865, -1.4419, 12.9444], [10.0251, -0.4534, 15.0629], [8.7486, 2.7031, 10.9327], [10.0644, 3.722, 12.9542], [11.2792, 4.6915, 15.0635], [2.1727, -2.4591, 10.9299], [3.4819, -1.4485, 12.9742], [4.6093, -0.5286, 14.9994], [12.7934, -2.4534, 10.9349], [14.0909, -1.4371, 12.9549], [15.3094, -0.4706, 15.052], [6.2267, -7.6059, 10.9381], [7.5121, -6.5975, 12.9435], [8.7864, -5.6453, 15.0731], [6.0853, 3.4542, 10.5762], [2.0877, 0.3053, 11.3379], [4.807, 0.9752, 12.6942], [10.1029, -7.392, 13.2937], [2.0091, 0.2353, 14.5462], [10.1451, -1.6991, 10.5415], [6.1216, -4.855, 11.3112], [8.9106, -4.2052, 12.6112], [6.1401, -2.243, 13.3926], [6.1113, -4.8994, 14.5365], [8.6514, -2.863, 15.225], [11.4076, 3.4585, 10.544], [7.3555, 0.3103, 11.3368], [10.1576, 0.9638, 12.6152], [7.4398, 2.9409, 13.3665], [7.3886, 0.2463, 14.5364], [9.8785, 2.2956, 15.234], [4.8331, -1.6925, 10.5611], [8.64, 5.4516, 11.3101], [3.6002, -4.197, 12.6187], [8.6466, 8.0769, 13.3711], [8.6166, 5.4221, 14.527], [3.2568, -2.8753, 15.2453], [7.3544, 8.6167, 10.5466], [11.4364, -4.8713, 11.3225], [6.1151, 6.1295, 12.5943], [11.4301, -2.2307, 13.3714], [11.4223, -4.8711, 14.5573], [5.749, 7.4675, 15.2353], [8.8925, -6.8516, 10.5477], [12.6842, 0.2997, 11.3046], [7.626, -9.3552, 12.6129], [12.7004, 2.9265, 13.3852], [12.6657, 0.27, 14.5228], [7.3455, -8.0164, 15.2276]]}}}, {"form": 2, "energy, eV": {"r²SCAN": 0.01, "PBEsol": 0.1, "RPBE": 0.03}, "in r²SCAN": {"parts": [{"part": "Si vacancy", "site's depth under the top": 0.2}, {"part": "Hf vacancy", "site's depth under the top": 0.0}, {"part": "Si adatom", "height over the top": 0.69, "straight beneath": "Hf, 2.7 down", "neighbours": {"Hf": "1 at 2.63, 1 at 2.68, 2 at 2.77, 1 at 3.14"}}], "the parts' distances from each other": [2.77, 2.55, 4.99], "its vibrations' entropy over form 1's, in k": 0.8, "its share of these defects at 300 °C": 0.65}}, {"form": 3, "energy, eV": {"PBEsol": 0.34, "RPBE": 0.47}, "in r²SCAN": {"parts": [{"part": "Si vacancy", "site's depth under the top": 0.2}, {"part": "Si on Hf's site", "site's depth under the top": 0.0}], "the parts' distances from each other, from an antisite's lattice site": [2.77]}}, {"form": 4, "energy, eV": {"r²SCAN": 0.87, "PBEsol": 0.81, "RPBE": 0.76}, "in r²SCAN": {"parts": [{"part": "Si vacancy", "site's depth under the top": 0.2}, {"part": "Hf vacancy", "site's depth under the top": 0.0}, {"part": "Si adatom", "height over the top": 0.65, "straight beneath": "Hf, 2.7 down", "neighbours": {"Si": "1 at 2.40", "Hf": "1 at 2.66, 1 at 2.76, 1 at 2.84, 1 at 3.08"}}], "the parts' distances from each other": [2.77, 4.42, 2.76]}}, {"form": 5, "energy, eV": {"r²SCAN": 1.16, "PBEsol": 1.07, "RPBE": 1.1}, "in r²SCAN": {"parts": [{"part": "Si vacancy", "site's depth under the top": 0.2}, {"part": "Si vacancy", "site's depth under the top": 0.2}, {"part": "Si on Hf's site", "site's depth under the top": 0.7}, {"part": "Si adatom", "height over the top": 0.66, "straight beneath": "Hf, 2.7 down", "neighbours": {"Hf": "1 at 2.63, 1 at 2.67, 1 at 2.75, 1 at 2.81, 1 at 3.07"}}], "the parts' distances from each other, from an antisite's lattice site": [5.31, 2.8, 2.51, 2.81, 7.07, 5.04]}}, {"form": 6, "energy, eV": {"r²SCAN": 1.2, "PBEsol": 0.92, "RPBE": 1.09}, "in r²SCAN": {"parts": [{"part": "Si vacancy", "site's depth under the top": 0.2}, {"part": "Si on Hf's site", "site's depth under the top": 0.7}], "the parts' distances from each other, from an antisite's lattice site": [2.81]}}, {"form": 7, "energy, eV": {"r²SCAN": 1.29, "PBEsol": 0.99, "RPBE": 1.16}, "in r²SCAN": {"parts": [{"part": "Si vacancy", "site's depth under the top": 0.2}, {"part": "Si on Hf's site", "site's depth under the top": 0.7}], "the parts' distances from each other, from an antisite's lattice site": [2.8]}}, {"form": 8, "energy, eV": {"r²SCAN": 1.32, "PBEsol": 1.23, "RPBE": 1.15}, "in r²SCAN": {"parts": [{"part": "Hf vacancy", "site's depth under the top": 0.7}]}}, {"form": 9, "energy, eV": {"r²SCAN": 1.46, "PBEsol": 1.3, "RPBE": 1.37}, "in r²SCAN": {"parts": [{"part": "Hf vacancy", "site's depth under the top": 0.0}, {"part": "Si on Hf's site", "site's depth under the top": 0.7}, {"part": "Hf on Si's site", "site's depth under the top": 0.2, "moment": 0.61}], "the parts' distances from each other, from an antisite's lattice site": [3.29, 2.77, 2.8], "other atoms far off any site, with that distance": [["Hf", 1.02], ["Si", 0.82]]}}], "hops, with energies likewise": [{"hop": 1, "from form": 1, "to form": 2, "moves": ["Si goes 2.57 Å, from Si's site to off the sites"], "saddle, eV": {"r²SCAN": 0.99, "PBEsol": 0.99, "RPBE": 0.91}}, {"hop": 2, "from form": 3, "to form": 1, "moves": ["Si goes 3.1 Å, from Hf's site to Si's site"], "saddle, eV": {"r²SCAN": 1.54, "PBEsol": 1.4, "RPBE": 1.4}}, {"hop": 3, "from form": 4, "to form": 3, "moves": ["Si goes 2.77 Å, from off the sites to Hf's site"], "saddle, eV": {"r²SCAN": 1.57, "PBEsol": 1.38, "RPBE": 1.37}}, {"hop": 4, "from form": 6, "to form": 5, "moves": ["Si goes 2.46 Å, from Si's site to off the sites"], "saddle, eV": {"r²SCAN": 1.89, "PBEsol": 1.73, "RPBE": 1.76}}, {"hop": 5, "from form": 8, "to form": 7, "moves": ["Si goes 2.92 Å, from Si's site to Hf's site"], "saddle, eV": {"r²SCAN": 1.99, "PBEsol": 1.8, "RPBE": 1.79}}, {"hop": 6, "from form": 9, "to form": 7, "moves": ["Hf goes 2.5 Å, from off the sites to Hf's site"], "saddle, eV": {"r²SCAN": 1.9, "PBEsol": 1.59, "RPBE": 1.78}}, {"hop": 7, "from form": 2, "to form": 5, "moves": ["Hf goes 3.5 Å, from Hf's site to Hf's site", "Si goes 3.01 Å, from Si's site to Hf's site"], "saddle, eV": {"r²SCAN": 2.04, "PBEsol": 1.9, "RPBE": 1.92}}, {"hop": 8, "from form": 8, "to form": 6, "moves": ["Si goes 3.24 Å, from Si's site to Hf's site"], "saddle, eV": {"r²SCAN": 2.36, "PBEsol": 2.21, "RPBE": 2.13}}, {"hop": 9, "from form": 9, "to form": 4, "moves": ["Si goes 2.85 Å, from Hf's site to off the sites", "Hf goes 1.95 Å, from off the sites to Hf's site"], "saddle, eV": {"r²SCAN": 2.39, "PBEsol": 2.23, "RPBE": 2.17}}, {"hop": 10, "from form": 1, "to form": 8, "moves": ["Hf goes 3.74 Å, from Hf's site to Hf's site"], "saddle, eV": {"r²SCAN": 2.58, "PBEsol": 2.43, "RPBE": 2.38}, "r²SCAN Vineyard prefactor from form 1, THz": 35.0}, {"hop": 11, "from form": 1, "to form": 8, "moves": ["Hf goes 3.48 Å, from Hf's site to Hf's site"], "saddle, eV": {"r²SCAN": 2.64, "PBEsol": 2.5, "RPBE": 2.41}, "r²SCAN Vineyard prefactor from form 1, THz": 110.0}], "directions": {"along [-1-11]": {"note": "In r²SCAN the lowest routes run no nearer than 76° to this direction, and count by their component. To go straight that way takes a higher hop.", "the hops in one period of r²SCAN's route, each in some orientation and sense": [10, 8, 4, 7, 1], "limiting hop": {"r²SCAN": 10, "PBEsol": 10, "RPBE": 10}, "migration barrier, eV": {"r²SCAN": 2.58, "PBEsol": 2.43, "RPBE": 2.38, "spread": "0.20 eV, or 8% of their mean size"}, "activation energy, with its formation, eV": {"r²SCAN": 3.11, "PBEsol": 3.13, "RPBE": 2.91, "spread": "0.22 eV, or 7% of their mean size"}, "rates": {"r²SCAN unstable mode, i THz": 1.4, "r²SCAN Vineyard prefactor from form 1, in the fixed cell, THz": 35.0, "log10 of the passages over one such saddle each way, per second, over the number of defects in the lowest form": {"100 °C": {"r²SCAN": -21.3, "PBEsol": -19.3, "RPBE": -18.7, "spread": 2.6}, "300 °C": {"r²SCAN": -9.2, "PBEsol": -7.8, "RPBE": -7.4, "spread": 1.8}, "400 °C": {"r²SCAN": -5.8, "PBEsol": -4.7, "RPBE": -4.3, "spread": 1.5}}}, "log10 of the defect's own diffusion coefficient at 300 °C, in cm²/s": {"r²SCAN": -24.2, "PBEsol": -22.6, "RPBE": -22.1}, "log10 of δD, in cm³/s": {"100 °C": {"r²SCAN": -51.7, "PBEsol": -52.1, "RPBE": -48.5, "spread": 3.6}, "300 °C": {"r²SCAN": -36.8, "PBEsol": -37.0, "RPBE": -34.7, "spread": 2.3}, "400 °C": {"r²SCAN": -32.6, "PBEsol": -32.8, "RPBE": -30.9, "spread": 1.9}}, "limiting saddle, in r²SCAN": {"moving atoms": [{"element": "Hf", "off the straight line": 0.49, "neighbours": {"Si": "1 at 2.67, 1 at 3.10, 1 at 3.24", "Hf": "1 at 2.70, 1 at 2.97"}, "moment": 0.46}], "structure": {"elements, in order": "Si12Hf24Si18Hf35", "positions": [[0.9011, 0.7075, 6.8789], [2.1605, 1.6964, 8.9091], [4.9506, -4.4498, 6.8789], [6.21, -3.4609, 8.9091], [6.2099, 0.7075, 6.8789], [7.4693, 1.6964, 8.9091], [7.4693, 5.8648, 6.8789], [8.7287, 6.8537, 8.9091], [10.2594, -4.4498, 6.8789], [11.5188, -3.4609, 8.9091], [11.5188, 0.7075, 6.8789], [12.7782, 1.6964, 8.9091], [3.5555, 1.4855, 6.5], [8.8741, -6.8439, 7.2578], [3.5458, 4.0905, 8.5303], [4.8149, 0.9185, 9.288], [7.605, -3.6718, 6.5], [4.8246, -1.6866, 7.2578], [7.5953, -1.0668, 8.5303], [8.8644, -4.2388, 9.288], [8.8643, 1.4855, 6.5], [6.0839, 3.4707, 7.2578], [8.8546, 4.0905, 8.5303], [10.1237, 0.9185, 9.288], [10.1237, 6.6428, 6.5], [7.3433, 8.628, 7.2578], [2.2864, -1.0668, 8.5303], [3.5555, -4.2388, 9.288], [12.9138, -3.6718, 6.5], [10.1334, -1.6866, 7.2578], [12.9041, -1.0668, 8.5303], [6.0743, 6.0758, 9.288], [14.1732, 1.4855, 6.5], [11.3928, 3.4707, 7.2578], [6.3359, -6.2241, 8.5303], [7.605, -9.3961, 9.288], [3.4307, 2.696, 10.9259], [4.7508, 3.6226, 13.1198], [5.9944, 4.629, 15.0837], [7.4851, -2.4409, 10.9574], [8.7535, -1.392, 13.0202], [9.925, -0.4252, 15.0611], [8.7763, 2.6982, 10.8891], [10.0944, 3.7385, 12.9338], [11.2807, 4.6823, 15.067], [2.1712, -2.4562, 10.9424], [3.4469, -1.452, 12.9787], [4.5878, -0.54, 15.0693], [12.7899, -2.4682, 10.9493], [14.0759, -1.4547, 12.9655], [15.2846, -0.4814, 15.0571], [6.2308, -7.6002, 10.9432], [7.5139, -6.5933, 12.9463], [8.7925, -5.6416, 15.0964], [6.0798, 3.4472, 10.5587], [2.0656, 0.3063, 11.3369], [4.7493, 0.9308, 12.5951], [10.1, -7.3933, 13.2933], [1.9848, 0.249, 14.539], [10.1321, -1.6996, 10.5663], [6.1256, -4.8387, 11.3255], [8.912, -4.195, 12.6219], [6.1197, -2.1903, 13.4085], [6.1286, -4.8732, 14.5464], [8.7164, -2.894, 15.2516], [11.421, 3.4608, 10.5388], [7.3532, 0.3167, 11.3267], [10.1899, 0.9792, 12.6], [7.4752, 3.0581, 13.1999], [6.2653, 1.5396, 15.0782], [9.7811, 2.3143, 15.1914], [4.8436, -1.6854, 10.5942], [8.6478, 5.45, 11.3074], [3.615, -4.1812, 12.6299], [8.6208, 8.0698, 13.3846], [8.6288, 5.4066, 14.5317], [3.2336, -2.8743, 15.2524], [7.3479, 8.6108, 10.5495], [11.4313, -4.8806, 11.3338], [6.1068, 6.0729, 12.6329], [11.4186, -2.2391, 13.3898], [11.4262, -4.8949, 14.5632], [5.7956, 7.409, 15.2393], [8.8919, -6.8502, 10.5505], [12.6886, 0.2914, 11.3094], [7.6145, -9.3616, 12.6154], [12.7103, 2.9325, 13.3912], [12.6388, 0.2726, 14.5138], [7.353, -8.0173, 15.2263]]}}}, "across [-1-11]": {"note": "In r²SCAN the lowest routes run no nearer than 14° to this direction, and count by their component. To go straight that way takes a higher hop.", "the hops in one period of r²SCAN's route, each in some orientation and sense": [10, 8, 4, 7, 1], "limiting hop": {"r²SCAN": 10, "PBEsol": 10, "RPBE": 10}, "energies and rates": "the same as along [-1-11]", "log10 of the defect's own diffusion coefficient at 300 °C, in cm²/s": {"r²SCAN": -24.2, "PBEsol": -22.5, "RPBE": -22.3}, "log10 of δD, in cm³/s": {"100 °C": {"r²SCAN": -51.4, "PBEsol": -51.7, "RPBE": -48.7, "spread": 3.0}, "300 °C": {"r²SCAN": -36.8, "PBEsol": -37.0, "RPBE": -35.0, "spread": 2.0}, "400 °C": {"r²SCAN": -32.7, "PBEsol": -32.9, "RPBE": -31.2, "spread": 1.7}}}}, "in a cell of 60 sites, which isn't used": {"effective formation energy, eV": {"r²SCAN": 0.5, "PBEsol": 0.69, "RPBE": 0.51}, "migration barrier, eV": {"along [-1-11]": {"r²SCAN": 2.6, "PBEsol": 2.39, "RPBE": 2.35}, "across [-1-11]": {"r²SCAN": 2.6, "PBEsol": 2.39, "RPBE": 2.35}}}, "for reference, copper's vacancy on (111), calculated alike": {"migration barrier, eV": {"r²SCAN": 0.74, "PBEsol": 0.75, "RPBE": 0.63}, "activation energy, with its formation, eV": {"r²SCAN": 1.61, "PBEsol": 1.68, "RPBE": 1.35}}, "doubts": ["Some of these results are doubtful; see the notes after them."], "notes_on_the_results": {"doubts": ["Some of its structures, but not all, have moments on the slab's held underside, and their magnetism lowers them by up to 0.10 eV in r²SCAN. So that much of its energies' differences may not be the defect's own.", "The search found other magnetic states, lower by up to 0.10 eV in r²SCAN. Their energies are used, but their structures weren't relaxed again. r²SCAN tends to overstate metals' magnetism.", "In r²SCAN the Si adatom on (101) forms for under 0.15 eV, so in equilibrium this face wouldn't stay as it was cut."]}, "run_times": ["r²SCAN relaxation of the crystal, and its stresses in each functional, in the DFT code (6 atoms): 113 s on 16 vCPUs (AMD EPYC).", "r²SCAN relaxation of the clean face in the DFT code (15 atoms): 88 s on 16 vCPUs (Intel Xeon).", "r²SCAN relaxation, 20 runs (59 to 90 atoms): 9 to 23 s each on one H100.", "r²SCAN single point, with a search for lower electronic states, in the DFT code, 43 runs (59 to 90 atoms): 50 to 181 s each on one H100.", "PBEsol single point, with a search for lower electronic states, in the DFT code, 43 runs (59 to 90 atoms): 14 to 33 s each on one H100.", "RPBE single point, with a search for lower electronic states, in the DFT code, 43 runs (59 to 90 atoms): 15 to 44 s each on one H100.", "r²SCAN vibrations in the DFT code, 2 runs (60 to 90 atoms): 72 to 104 s each on one H100.", "search for forms and paths on a learned potential, 3 runs (59 to 89 atoms): 539 to 944 s each on 16 vCPUs (AMD EPYC, Intel Xeon).", "r²SCAN single points on proposed structures in the DFT code, 9 runs (59 to 89 atoms): 14 to 23 s each on one H100.", "r²SCAN climbing-image elastic band in the DFT code, 28 runs (59 to 89 atoms): 22 to 90 s each on one H100.", "r²SCAN vibrations, for some of the atoms, in the DFT code, 24 runs (59 to 89 atoms): 76 to 156 s each on one H100."]}